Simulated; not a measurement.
{"formula": "Ba2GdInSe5", "space_group": "Cmc2_1", "property": "the gap and the moments in HISS, a hybrid with two range separations", "method": {"name": "a middle-range hybrid, starting from the crystal as relaxed in r²SCAN+rVV10", "program": "dft", "run_in": "HISS", "in_general": "HISS has exact exchange only at middle range (Lucero et al., 2012). Spin–orbit coupling and zero-point motion are left out. Allowing for those, in our tests it usually beat HSE06 in main-group semiconductors above 1.5 eV (tetrahedral ones mostly within 0.3), copper and silver halides, and wide-gap ionic crystals, though there it stays too narrow. Narrower gaps were too wide, and transition-metal oxides' by up to 3 eV. The DFT code gives the levels and the moments, and our own scripts find the band edges among them.", "caveats": ["The authors of HISS fitted its three parameters partly to the band gaps of a small set of solids, and this crystal may have been among them."]}, "notes": ["The DFT code calculated the crystal as relaxed in r²SCAN+rVV10, with no atom moved and in its magnetic order, in HISS, which has exact exchange only at middle range, on PBE: at most 36%, where two electrons are 0.8 Å apart, and none where they meet or are far apart."], "values": {"band_gap_by_HISS_in_eV": 2.36, "excess_of_the_least_direct_gap_over_the_band_gap_by_HISS_in_eV": 0}, "structure": {"cell": {"a": 4.289, "b": 18.856, "c": 13.31}, "sites": [["Ba", "4a", 0, 0.1169, 0], ["Ba", "4a", 0, 0.1318, 0.3677], ["Gd", "4a", 0, 0.2106, 0.6645], ["In", "4a", 0, 0.4483, 0.2447], ["Se", "4a", 0, 0.049, 0.6316], ["Se", "4a", 0, 0.291, 0.0228], ["Se", "4a", 0, 0.3136, 0.3144], ["Se", "4a", 0, 0.3576, 0.6813], ["Se", "4a", 0, 0.4949, 0.9164]], "relaxed_in": "r²SCAN+rVV10", "starting_structure": "a measured one from the Crystallography Open Database"}, "notes_on_the_results": {"notes": ["Band gap (HISS): 2.36 eV, direct. That is in the zone of the magnetic cell, which is twice as large as the crystal's primitive cell and folds its bands. r²SCAN+rVV10's own gap is 1.55 eV, and direct.", "Moments in HISS: Gd 6.99 (6.98 before) μB, with a net moment of 0.00 μB per formula unit."]}, "run_times": {"this_calculation": ["HISS single point with band energies (36 atoms, 4 k-points, bands at 4 k-points, spin-polarised): 15 min on 32 vCPUs (AMD EPYC)."]}}